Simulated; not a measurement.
{"formula": "AgMoCl6", "space_group": "R-3", "property": "band gap", "method": {"name": "HSE06, without phonons or spin–orbit coupling", "program": "dft", "known_error": "In our one test on a magnet of a 4d or 5d metal HSE06's gap was about 2 eV wider than the measured one, and in 44 magnetic insulators of 3d metals it missed by 0.7 eV on average."}, "notes": ["The least direct gap is taken within one spin.", "An atomic sphere holds only a third to three quarters of a 4d or 5d ion's spin.", "Coordinates of k are in the reciprocal axes of the conventional cell.", "The remaining notes are on the crystal's structure and ground state.", "r²SCAN+U+rVV10 can choose the wrong magnetic order, or give one to a crystal that really has none."], "caution": "The crystal's structure or ground state is in some doubt; see the notes after the results.", "structure": {"cell": {"a": 6.105, "c": 16.98}, "sites": [["Ag", "3a", 0, 0, 0], ["Mo", "3b", 0, 0, 0.5], ["Cl", "18f", 0.0225, 0.3275, 0.4202]], "relaxed_in": "r²SCAN+U+rVV10 (U = 2.7 eV on Mo)", "starting_structure": "a calculated one from the Alexandria database"}, "values": {"band_gap_eV": 0.56, "gap_type": "indirect", "valence_top_at": "Γ", "conduction_bottom_at": "zone-boundary point k = (0.5, 0, 0.5)", "least_direct_gap_eV": 0.82, "least_direct_gap_at": "Γ", "sizes_of_the_largest_moments_within_atomic_spheres_μB": {"Mo": 0.74}}, "ground_state": {"method": "r²SCAN+U+rVV10", "program": "dft", "energy_above_hull_meV_per_atom": 21, "band_gap_eV": 0.0, "magnetic_order": "ferromagnetic"}, "notes_on_the_results": {"notes": ["Both edges belong to the majority spin.", "The structure was relaxed as a metal's, since r²SCAN+U+rVV10 leaves it no gap.", "The remaining notes are on the crystal's structure and ground state.", "Another structure of this formula, one built by analogy with a form of NaMoCl₆, in space group P-1, lies 9 meV per atom below the crystal.", "The crystal comes out as a metal with its U, which suits insulators: a U favours moments, and an order of charges or orbitals that would open a gap can be missed."]}, "run_times": {"this_property": ["HSE06 single point with band energies, 3 runs (8 atoms, 100 k-points, spin-polarised): from 75 s to 2.1 min (both of those: bands at 11 k-points) on 16 vCPUs (Intel Xeon), summing to 5.5 min.", "PBEsol+U single point, 5 runs (8 atoms, 3×3×3 k-mesh, spin-polarised): 5 to 16 s each on 4 vCPUs (Intel Xeon), summing to 48 s.", "PBEsol+U search for the lowest filling of the orbitals (8 atoms, 3×3×3 k-mesh, spin-polarised, light settings): 2.0 min on 4 vCPUs (Intel Xeon).", "Together these used 99 vCPU-minutes."]}}